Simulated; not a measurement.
{"formula": "Mg2InMoO6", "space_group": "P1", "property": "phonon spectrum", "method": {"name": "harmonic phonons by finite displacements in r²SCAN+U", "program": "The DFT code for the forces and phonopy 4.13 for the dynamical matrices, with our own scripts for the force constants, their interpolation and the sums", "known_error": "In our tests of r²SCAN on magnetic insulators, mostly with a U, the highest optical frequency at Γ, without any longitudinal shift, was typically 1% from the measured one and at worst 35% (17 crystals), and the entropy, which lacks the spins' part, up to 22% too low (4). Those tests had phonopy's usual interpolation, and not this one, which hasn't been tested against measurement. It's least sure for the softest sound waves, which it can make too stiff or too soft, and so for the displacements, above all in layers, chains or molecules."}, "notes": ["The force constants are from frozen waves at 8 distinct wavevectors, on a superlattice that is at least 10 Å across.", "The LO–TO splitting is from Born charges and ε∞ found by perturbation theory with PBEsol+U, on the crystal as relaxed in PBEsol+U, with a U of 4.38 eV on Mo, so the longitudinal modes and the highest frequency are less sure than the rest.", "The optical frequencies at Γ are without the shift of the longitudinal modes.", "The sums over the modes are given whether or not the crystal survives to each temperature, and leave out anharmonicity, thermal expansion and the spins' part.", "An instability between the calculated wavevectors could be missed, as could a weak one to a uniform strain.", "The Debye temperature is that of a Debye spectrum with the same mean frequency, and can lie far from the usual one, which rests on the sound waves.", "Wavevectors q are in the reciprocal axes of the conventional cell.", "The remaining notes are on the crystal's structure and ground state.", "The gap in r²SCAN+U may be too narrow, but a U on Mo or W can also open a gap in a crystal that is really a metal.", "r²SCAN+U can choose the wrong magnetic order, or give one to a crystal that really has none.", "A U can give moments to a compound with one d electron that really has none, as it does the metal SrVO₃, and VO₂, whose ions really pair."], "structure": {"cell": {"a": 5.193, "b": 5.217, "c": 5.573, "alpha": 62.16, "beta": 62.44, "gamma": 61.05}, "sites": [["Mg", "1a", 0, 0, 0], ["Mg", "1a", 0.4959, 0.5137, 0.4991], ["In", "1a", 0.7908, 0.7902, 0.6421], ["Mo", "1a", 0.2921, 0.3075, 0.1163], ["O", "1a", 0.1065, 0.3854, 0.8291], ["O", "1a", 0.1885, 0.9239, 0.3112], ["O", "1a", 0.3777, 0.7005, 0.8191], ["O", "1a", 0.5509, 0.2212, 0.3038], ["O", "1a", 0.6816, 0.1151, 0.8225], ["O", "1a", 0.905, 0.5872, 0.3026]], "relaxed_in": "r²SCAN+U (U = 2.7 eV on Mo)", "starting_structure": "a calculated one from the Alexandria database"}, "values": {"has_imaginary_modes": false, "highest_frequency_cm-1": 798, "optical_frequencies_at_gamma_cm-1": [161, 193, 205, 223, 229, 241, 280, 288, 293, 308, 314, 351, 360, 370, 381, 404, 414, 436, 452, 474, 523, 541, 555, 587, 605, 624, 753], "highest_longitudinal_frequency_at_gamma_cm-1": 798, "frequencies_at_zone_boundary_cm-1": {"q = (1/2, 1/2, 0)": [101, 116, 121, 144, 170, 200, 226, 244, 266, 267, 275, 289, 312, 315, 347, 355, 366, 396, 417, 432, 445, 482, 510, 535, 549, 574, 594, 633, 683, 758], "q = (1/2, 0, 1/2)": [102, 116, 120, 155, 177, 201, 233, 245, 253, 262, 290, 304, 318, 328, 343, 370, 381, 393, 402, 416, 447, 470, 509, 544, 559, 562, 598, 624, 689, 772], "q = (0, 1/2, 1/2)": [104, 112, 126, 157, 166, 209, 222, 236, 247, 250, 280, 286, 328, 339, 348, 360, 366, 384, 399, 421, 444, 482, 514, 533, 552, 562, 597, 641, 686, 751], "q = (1/2, 1/2, 1/2)": [108, 117, 132, 139, 163, 181, 228, 244, 262, 275, 292, 304, 324, 333, 338, 350, 370, 382, 398, 422, 436, 468, 495, 516, 548, 578, 586, 621, 713, 781], "q = (1/2, 0, 0)": [110, 118, 126, 144, 163, 188, 225, 232, 261, 279, 293, 305, 319, 331, 335, 356, 368, 372, 406, 410, 438, 472, 482, 534, 548, 576, 587, 623, 716, 773], "q = (0, 0, 1/2)": [114, 125, 130, 145, 148, 189, 229, 245, 260, 276, 300, 306, 327, 337, 346, 361, 381, 384, 389, 415, 449, 464, 483, 543, 546, 567, 605, 612, 714, 770], "q = (0, 1/2, 0)": [114, 120, 129, 133, 167, 185, 231, 244, 253, 265, 289, 305, 323, 328, 336, 360, 366, 394, 398, 425, 438, 458, 499, 535, 542, 580, 601, 636, 706, 749]}, "dispersion_cm-1": {"(ζ, 0, 0)": {"ζ = 0": [0, 0, 0, 161, 195, 210, 225, 230, 265, 280, 288, 293, 313, 315, 354, 363, 371, 384, 408, 415, 439, 472, 493, 541, 549, 585, 597, 605, 719, 768], "ζ = 1/4*": [65, 74, 125, 152, 182, 187, 222, 233, 259, 273, 285, 304, 319, 332, 340, 361, 371, 386, 406, 411, 432, 473, 487, 538, 551, 576, 593, 614, 718, 772], "ζ = 1/2": [110, 118, 126, 144, 163, 188, 225, 232, 261, 279, 293, 305, 319, 331, 335, 356, 368, 372, 406, 410, 438, 472, 482, 534, 548, 576, 587, 623, 716, 773]}, "(0, ζ, 0)": {"ζ = 0": [0, 0, 0, 162, 205, 205, 224, 233, 247, 281, 288, 293, 310, 324, 351, 363, 375, 381, 410, 418, 444, 452, 523, 532, 555, 582, 591, 620, 702, 756], "ζ = 1/4*": [67, 72, 121, 151, 181, 194, 218, 242, 251, 274, 282, 296, 324, 334, 349, 359, 367, 384, 405, 420, 438, 458, 510, 534, 552, 579, 595, 627, 703, 754], "ζ = 1/2": [114, 120, 129, 133, 167, 185, 231, 244, 253, 265, 289, 305, 323, 328, 336, 360, 366, 394, 398, 425, 438, 458, 499, 535, 542, 580, 601, 636, 706, 749]}, "(0, 0, ζ)": {"ζ = 0": [0, 0, 0, 175, 194, 205, 223, 239, 262, 280, 288, 293, 308, 350, 357, 366, 380, 387, 404, 421, 444, 454, 478, 538, 548, 575, 603, 613, 706, 766], "ζ = 1/4*": [65, 67, 113, 168, 179, 184, 220, 243, 261, 279, 295, 304, 323, 337, 355, 361, 379, 388, 396, 420, 446, 459, 479, 539, 549, 570, 604, 612, 710, 768], "ζ = 1/2": [114, 125, 130, 145, 148, 189, 229, 245, 260, 276, 300, 306, 327, 337, 346, 361, 381, 384, 389, 415, 449, 464, 483, 543, 546, 567, 605, 612, 714, 770]}}, "density_of_states": {"bin_width_cm-1": 40, "percent_of_modes": [0, 1, 6, 6, 7, 5, 8, 9, 10, 9, 7, 5, 4, 7, 6, 3, 0, 3, 1, 2]}, "mean_frequency_cm-1": 370, "mean_frequency_by_element_cm-1": {"Mg": 323, "In": 171, "Mo": 256, "O": 438}, "debye_temperature_of_the_mean_frequency_K": 710, "widest_gap_cm-1": 35, "branch_groups": [{"branches": 28, "range_cm-1": [0, 648], "kinetic_energy_percent": {"O": 58, "Mg": 21, "In": 11, "Mo": 10}}, {"branches": 1, "range_cm-1": [683, 721], "kinetic_energy_percent": {"O": 89}}, {"branches": 1, "range_cm-1": [748, 798], "kinetic_energy_percent": {"O": 93}}], "zero_point_energy_meV_per_atom": 68.9, "vibrational_free_energy_meV_per_atom": {"50 K": 69, "100 K": 68, "200 K": 61, "298 K": 46, "600 K": -33, "1000 K": -193}, "vibrational_entropy_J_per_K_mol_atoms": {"50 K": 0.7, "100 K": 3.3, "200 K": 10.6, "298 K": 17.3, "600 K": 32.2, "1000 K": 44.3}, "isochoric_heat_capacity_J_per_K_mol_atoms": {"50 K": 1.8, "100 K": 6.5, "200 K": 14.6, "298 K": 18.9, "600 K": 23.1, "1000 K": 24.2}, "isochoric_specific_heat_at_298_K_J_per_g_K": 0.531, "mean_on_site_force_constant_N_per_m": {"Mg": 166, "In": 271, "Mo": 515, "O": 207}, "rms_displacement_along_one_axis_at_298_K_Å": {"Mg": 0.074, "In": 0.065, "Mo": 0.056, "O": 0.075}, "rms_displacement_along_one_axis_at_0_K_Å": {"Mg": 0.05, "In": 0.033, "Mo": 0.031, "O": 0.054}, "rms_displacement_by_axis_at_298_K_Å": {"Mg": {"a": 0.071, "b": 0.072, "c": 0.076}, "In": {"a": 0.062, "b": 0.064, "c": 0.068}, "Mo": {"a": 0.057, "b": 0.056, "c": 0.057}, "O": {"a": 0.072, "b": 0.074, "c": 0.077}}}, "ground_state": {"method": "r²SCAN+U", "program": "dft", "energy_above_hull_meV_per_atom": 52, "magnetic_order": "ferromagnetic"}, "notes_on_the_results": {"notes": ["For the interpolation, each force constant, apart from the dipoles' part, which is summed by Ewald's method, is shared among its pair's periodic images, with weights that fall as the seventh power of their distance, and the shares are then adjusted to meet Born and Huang's conditions of rotational invariance and zero stress. That leaves the modes at the superlattice's own wavevectors as they were calculated.", "The zone's boundary is listed only where a wave doubles the cell. The softest mode there has 68% of its kinetic energy on In and 17% on Mo, and moves the atoms mostly along c. In moves furthest.", "The forces are those of its calculated ferromagnetic order at 0 K.", "The dispersion's lines are in the reciprocal axes of the conventional cell, and run from Γ up to the wave that doubles the primitive cell. A point with * is interpolated, which is least sure for the lowest branches, and can make a real mode imaginary, or an imaginary one real. At ζ = 0 the longitudinal modes have their shift for that direction."]}, "run_times": {"this_property": ["r²SCAN+U single point, 280 runs (spin-polarised): from 11 s (10 atoms, 6×6×6 k-mesh) to 64 s (20 atoms, 108 k-points) on 16 vCPUs, summing to 2.1 h.", "PBEsol+U single point, 4 runs (10 atoms, spin-polarised): from 8 s (48 k-points, light settings) to 25 s (100 k-points) on 4 vCPUs (Intel Xeon), summing to 72 s.", "PBEsol+U search for the lowest filling of the orbitals, 2 runs (10 atoms, 3×3×3 k-mesh, spin-polarised, light settings): 9 to 30 s each on 4 vCPUs (Intel Xeon).", "PBEsol+U relaxation, 2 runs (10 atoms, spin-polarised): 16 s (7×7×7 k-mesh, 2 steps) and 21 s (100 k-points, 8 steps) on 16 vCPUs (AMD EPYC).", "PBEsol+U single point with band energies, 3 runs (10 atoms, 7×7×7 k-mesh, spin-polarised): from 15 s (bands at 15 k-points) to 25 s (bands at 263 k-points) on 16 vCPUs (AMD EPYC), summing to 56 s.", "PBEsol+U DFPT permittivity and Born charges with their ground state (10 atoms, 6×6×6 k-mesh, further k-points of its own for the field's response, spin-polarised): 57 s on 16 vCPUs (AMD EPYC).", "phonopy, phonon spectrum and thermal properties from given force constants (10 atoms): 5 s on 4 vCPUs (AMD EPYC).", "phonopy, phonon spectrum and thermal properties from given force constants (10 atoms): 46 s on 1 vCPU (Intel Xeon).", "phonopy, phonon density of states from given force constants (10 atoms): 20 s on 1 vCPU (Intel Xeon).", "phonopy, phonon dispersion from given force constants (10 atoms): 1 s on 1 vCPU (Intel Xeon).", "Together these used 35 vCPU-hours."]}}